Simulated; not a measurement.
{"formula": "Zr2SnC", "space_group": "P6_3/mmc", "property": "relaxed structure and ground state", "method": {"name": "vdW-DF2", "program": "VASP 6.6.1", "in_general": "The crystal is relaxed with density functional theory in VASP, a plane-wave PAW code, using vdW-DF2, a nonlocal van der Waals functional, with spin. DFT starts from a learned potential's guess (PET-MAD or PET-OMat) where that lies near the starting structure, and from the starting structure too where the guess goes far. A few collinear magnetic orders are tried wherever a moment survives, and the relaxation keeps the starting symmetry unless such an order lowers it. All this is at 0 K, for perfectly ordered crystals, without zero-point energy, spin–orbit coupling or a Hubbard U. VASP gives the energies, forces and stresses, and our own optimiser moves the atoms and the cell, with the stress corrected for the finite cutoff."}, "structure": {"cell": {"a": 3.465, "c": 14.874}, "sites": [["Zr", "4f", "1/3", "2/3", 0.5844], ["Sn", "2c", "1/3", "2/3", 0.25], ["C", "2a", 0, 0, 0]], "relaxed_in": "vdW-DF2", "starting_structure": "a calculated one from the Materials Project", "before_relaxation": {"space_group": "P6_3/mmc", "cell": {"a": 3.377, "c": 14.655}, "sites": [["Zr", "4f", "1/3", "2/3", 0.5849], ["Sn", "2c", "1/3", "2/3", 0.25], ["C", "2a", 0, 0, 0]]}}, "values": {"volume_Å3_per_atom": 19.33, "density_g_per_cm3": 6.73, "formation_energy_eV_per_atom": -0.638, "band_gap_eV": 0.0, "magnetic_order": "none"}, "notes_on_the_results": {"notes": ["Relaxed Zr₂SnC: space group P6_3/mmc, 8 atoms in the primitive cell, 19.33 Å³ per atom, 6.73 g/cm³", "Neighbours: Zr has 3 C at 2.36 Å, 3 Sn at 3.17 Å and 9 Zr (3 at 3.21 and 6 at 3.46 Å). Sn has 6 Zr at 3.17 Å and 6 Sn at 3.46 Å [anticuboctahedron]. C has 6 Zr at 2.36 Å [CZr₆ octahedron, angles 86 to 94°].", "Formation energy: −0.638 eV per atom, from hcp Zr (space group P6_3/mmc), grey Sn (space group Fd-3m) and graphite (space group P6_3/mmc).", "Magnetism: no moments. No lower state came from starting with parallel spins.", "Band gap (vdW-DF2): none, so it is a metal. The density of states at the Fermi level, averaged over about 0.1 eV, is 0.45 per eV per atom."]}, "run_times": {"this_calculation": ["VASP, vdW-DF2 single point, 4 runs (8 atoms): from 43 s (243 k-points, light settings) to 2.3 min (243 k-points, spin-polarised, light settings) on 16 vCPUs, summing to 5.5 min.", "The learned potential PET-OMat, finite-difference Hessian to precondition DFT's relaxation, 2 runs (8 atoms): 9 s each on 4 vCPUs (AMD EPYC).", "VASP, vdW-DF2 relaxation, 2 runs (8 atoms): 2.9 min (432 k-points, 3 steps) and 4.5 min (162 k-points, 4 steps) on 16 vCPUs (AMD EPYC).", "VASP, vdW-DF2 single point with band energies (8 atoms, 363 k-points, bands at 90 k-points): 2.7 min on 16 vCPUs (AMD EPYC).", "Together these used 4.2 vCPU-hours."]}}